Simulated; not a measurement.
{"formula": "LaCdSbO", "space_group": "P4/nmm", "property": "phonon spectrum", "method": {"name": "harmonic phonons by finite displacements in r²SCAN", "program": "The DFT code for the forces and phonopy 4.13 for the interpolation, with our own scripts for the force constants and sums", "known_error": "In our tests of r²SCAN on insulators without moments, the highest optical frequency at Γ, without any longitudinal shift, was typically 1.3% from the measured one (91 crystals) and the entropy at 298 K 1.2% (62), with nine in ten within about 6 and 4%, but one soft polar mode was 30% too low."}, "notes": ["The force constants are from frozen waves at 8 distinct wavevectors, on a superlattice that is at least 12 Å across.", "The LO–TO splitting is from Born charges and ε∞ found by perturbation theory with r²SCAN.", "The optical frequencies at Γ are without the shift of the longitudinal modes.", "The sums over the modes are given whether or not the crystal survives to each temperature, and leave out anharmonicity and thermal expansion.", "An instability between the calculated wavevectors could be missed, as could a weak one to a uniform strain.", "The Debye temperature is that of a Debye spectrum with the same mean frequency, and can lie far from the usual one, which rests on the sound waves.", "The dispersion's lines are in the reciprocal axes of the conventional cell, and run from Γ up to the wave that doubles the primitive cell. A point with * is interpolated, which is least sure for the lowest branches, and can make a real mode imaginary. At ζ = 0 the longitudinal modes have their shift for that direction.", "The values leave out spin–orbit coupling.", "The remaining notes are on the crystal's structure and ground state.", "With spin–orbit coupling a gap in r²SCAN is usually too narrow, so it needn't be nearer the real one than the gap without."], "caution": "The crystal's structure or ground state is in some doubt; see the notes after the results.", "values": {"has_imaginary_modes": false, "highest_frequency_cm-1": 470, "optical_frequencies_at_gamma_cm-1": [50, 50, 68, 68, 70, 84, 107, 107, 116, 116, 139, 140, 140, 159, 159, 242, 242, 286, 348, 348, 367], "highest_longitudinal_frequency_at_gamma_cm-1": 470, "frequencies_at_zone_boundary_cm-1": {"Z": [30, 30, 32, 32, 50, 59, 77, 77, 84, 103, 103, 116, 116, 140, 140, 143, 159, 176, 244, 244, 285, 348, 348, 470], "M": [38, 38, 67, 67, 85, 85, 90, 90, 109, 109, 123, 123, 136, 136, 163, 163, 191, 191, 241, 241, 259, 259, 452, 452], "A": [41, 41, 67, 67, 84, 84, 88, 88, 108, 108, 125, 125, 138, 138, 164, 164, 189, 189, 241, 241, 262, 262, 447, 447], "X": [44, 44, 54, 54, 76, 76, 93, 93, 98, 98, 122, 122, 134, 134, 149, 149, 164, 164, 294, 294, 298, 298, 392, 392], "R": [47, 47, 54, 54, 70, 70, 94, 94, 98, 98, 122, 122, 137, 137, 148, 148, 164, 164, 287, 287, 297, 297, 398, 398]}, "dispersion_cm-1": {"(ζ, 0, 0)": {"ζ = 0": [0, 0, 0, 50, 51, 68, 68, 70, 84, 107, 116, 116, 126, 139, 140, 140, 159, 159, 242, 286, 326, 348, 348, 367], "ζ = 1/8*": [19, 20, 35, 56, 56, 64, 69, 79, 84, 108, 114, 123, 130, 139, 139, 139, 155, 158, 247, 284, 334, 339, 345, 376], "ζ = 1/4*": [35, 38, 52, 58, 69, 69, 70, 86, 91, 111, 112, 133, 135, 138, 139, 139, 156, 157, 259, 283, 314, 335, 362, 389], "ζ = 3/8*": [44, 45, 49, 63, 65, 78, 86, 91, 95, 106, 116, 130, 131, 136, 144, 150, 158, 163, 277, 287, 302, 318, 380, 395], "ζ = 1/2": [44, 44, 54, 54, 76, 76, 93, 93, 98, 98, 122, 122, 134, 134, 149, 149, 164, 164, 294, 294, 298, 298, 392, 392]}, "(ζ, ζ, 0)": {"ζ = 0": [0, 0, 0, 50, 51, 68, 68, 70, 84, 107, 116, 116, 126, 139, 140, 140, 159, 159, 242, 286, 326, 348, 348, 367], "ζ = 1/8*": [26, 28, 47, 55, 60, 67, 76, 80, 80, 114, 117, 127, 132, 136, 138, 140, 155, 157, 241, 283, 327, 337, 355, 386], "ζ = 1/4": [41, 42, 61, 70, 71, 74, 83, 86, 93, 115, 126, 127, 127, 139, 146, 154, 158, 167, 238, 275, 301, 304, 403, 416], "ζ = 3/8*": [40, 41, 69, 75, 78, 82, 84, 87, 105, 108, 124, 124, 134, 138, 158, 161, 179, 184, 239, 264, 265, 276, 439, 441], "ζ = 1/2": [38, 38, 67, 67, 85, 85, 90, 90, 109, 109, 123, 123, 136, 136, 163, 163, 191, 191, 241, 241, 259, 259, 452, 452]}, "(0, 0, ζ)": {"ζ = 0": [0, 0, 0, 50, 50, 68, 68, 83, 84, 107, 107, 116, 116, 139, 140, 140, 159, 176, 242, 242, 286, 348, 348, 470], "ζ = 1/8*": [8, 8, 14, 48, 48, 70, 70, 81, 84, 106, 106, 116, 116, 139, 140, 140, 159, 176, 242, 242, 286, 348, 348, 470], "ζ = 1/4*": [16, 16, 28, 43, 43, 73, 73, 75, 84, 105, 105, 116, 116, 140, 140, 141, 159, 176, 243, 243, 286, 348, 348, 470], "ζ = 3/8*": [24, 24, 37, 37, 41, 67, 75, 75, 84, 104, 104, 116, 116, 140, 140, 142, 159, 176, 244, 244, 285, 348, 348, 470], "ζ = 1/2": [30, 30, 32, 32, 50, 59, 77, 77, 84, 103, 103, 116, 116, 140, 140, 143, 159, 176, 244, 244, 285, 348, 348, 470]}}, "density_of_states": {"bin_width_cm-1": 25, "percent_of_modes": [0, 9, 11, 15, 12, 15, 11, 2, 0, 2, 4, 7, 3, 2, 1, 2, 3, 2, 0]}, "mean_frequency_cm-1": 159, "mean_frequency_by_element_cm-1": {"La": 115, "Cd": 95, "Sb": 107, "O": 316}, "debye_temperature_of_the_mean_frequency_K": 304, "widest_gap_cm-1": 47, "branch_groups": [{"branches": 18, "range_cm-1": [0, 191], "kinetic_energy_percent": {"Cd": 33, "Sb": 33, "La": 32}}, {"branches": 6, "range_cm-1": [238, 470], "kinetic_energy_percent": {"O": 97}}], "zero_point_energy_meV_per_atom": 29.5, "vibrational_free_energy_meV_per_atom": {"50 K": 28, "100 K": 23, "200 K": -1, "298 K": -35, "600 K": -182, "1000 K": -437}, "vibrational_entropy_J_per_K_mol_atoms": {"50 K": 6.0, "100 K": 15.3, "200 K": 28.8, "298 K": 37.9, "600 K": 54.7, "1000 K": 67.3}, "isochoric_heat_capacity_J_per_K_mol_atoms": {"50 K": 9.8, "100 K": 16.8, "200 K": 21.8, "298 K": 23.4, "600 K": 24.5, "1000 K": 24.8}, "isochoric_specific_heat_at_298_K_J_per_g_K": 0.24, "mean_on_site_force_constant_N_per_m": {"La": 133, "Cd": 71, "Sb": 95, "O": 99}, "rms_displacement_along_one_axis_at_298_K_Å": {"La": 0.089, "Cd": 0.12, "Sb": 0.106, "O": 0.095}, "rms_displacement_along_one_axis_at_0_K_Å": {"La": 0.036, "Cd": 0.045, "Sb": 0.04, "O": 0.061}, "rms_displacement_by_axis_at_298_K_Å": {"La": {"c": 0.096, "perpendicular to c": 0.085}, "Cd": {"c": 0.141, "perpendicular to c": 0.108}, "Sb": {"c": 0.103, "perpendicular to c": 0.107}, "O": {"c": 0.103, "perpendicular to c": 0.091}}}, "structure": {"origin_choice": 2, "cell": {"a": 4.348, "c": 9.797}, "sites": [["La", "2c", 0.25, 0.25, 0.3878], ["Cd", "2a", 0.75, 0.25, 0], ["Sb", "2c", 0.25, 0.25, 0.8032], ["O", "2b", 0.75, 0.25, 0.5]], "relaxed_in": "r²SCAN", "starting_structure": "a calculated one, made by putting other elements into a structure from the Materials Project or the Crystallography Open Database and relaxing it with the learned potential PET-OMat"}, "ground_state": {"method": "r²SCAN", "program": "dft", "energy_above_hull_meV_per_atom": 0, "magnetic_order": "none"}, "notes_on_the_results": {"notes": ["The zone's boundary is listed only where a wave doubles the cell. The softest mode there has 76% of its kinetic energy on La and 14% on Sb, and moves the atoms mostly perpendicular to c. La moves furthest.", "The remaining notes are on the crystal's structure and ground state.", "Without spin–orbit coupling, a narrow gap in r²SCAN of a compound of Sb, Te, Hg or Tl can be too wide as well as too narrow."]}, "run_times": {"this_property": ["r²SCAN single point, 9 runs (8 atoms, 128 k-points): 14 to 36 s each on 4 vCPUs (Intel Xeon), summing to 4.8 min.", "r²SCAN single point, 24 runs: from 11 s (16 atoms, 64 k-points) to 1.9 min (32 atoms, 32 k-points) on 16 vCPUs, summing to 14 min.", "r²SCAN DFPT permittivity and Born charges with their ground state (8 atoms, 128 k-points, 432-point k-mesh for the density and further k-points of its own for the field's response): 70 s on 16 vCPUs (Intel Xeon).", "phonopy, phonon spectrum and thermal properties from given force constants (8 atoms): 2 s on 4 vCPUs (AMD EPYC).", "phonopy, phonon density of states from given force constants (8 atoms): 1 s on 4 vCPUs (AMD EPYC).", "phonopy, phonon dispersion from given force constants (8 atoms): 2 s on 4 vCPUs (AMD EPYC).", "Together these used 4.5 vCPU-hours."]}}